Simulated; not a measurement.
{"formula": "Ta3O7F", "space_group": "Cmmm", "property": "orbital make-up of the electronic states", "method": {"name": "r²SCAN, with Löwdin's projections of the states", "program": "our DFT code", "known_error": "In our tests on 61 crystals, our DFT code and VASP agreed within 0.05 eV on a centre and 1 point on a share nine times in ten, but another choice of orbitals often changes a share by 10 to 60% of itself, and typically moves a centre by 0.1 eV, or by 0.3 for an early metal's d and 0.7 for a metal's p."}, "notes": ["Our DFT code projects the states on free atoms' orbitals, made orthogonal by Löwdin's method, and our own script averages over energy, so counts and shares are approximate.", "A shell's centre is the mean energy of the middle 80% of its filled states, over all its element's atoms, and its marks are the means around their 10% and 90% points. Its count includes its share of the bonds, so a formally empty shell has one too.", "What a shell has below the lowest energy that is counted, as in the 2s bands of N, O and F, is left out, so its count can be short.", "Energies are from the valence-band top, and states are counted down to −12 eV. A shell may have gaps between its marks, so its centre is a mean and needn't be a level. Weight in a distant band can pull a mark far out, and the centre too.", "The shares of the highest filled and the lowest empty state are means over any states that are degenerate with them. Those within 0.3 eV can differ, since a flatter band nearby can outweigh that state.", "The rest of the states lies in shells that aren't named, such as most elements' outer s, or in no orbital, as between the atoms. Most metals' empty p shells aren't projected on, so their neighbours' counts and shares take in part of that weight.", "These states are calculated without spin–orbit coupling, which would split Ta 5d.", "The remaining notes are on the crystal's structure and ground state.", "The gap in r²SCAN is typically 20 to 30% too narrow, by our tests."], "caution": "The crystal's structure or ground state is in some doubt; see the notes after the results.", "structure": {"cell": {"a": 6.625, "b": 10.353, "c": 3.901}, "sites": [["Ta", "2a", 0, 0, 0], ["Ta", "4i", 0, 0.3162, 0], ["O", "2b", 0.5, 0, 0], ["O", "4j", 0, 0.2998, 0.5], ["O", "8p", 0.1898, 0.1415, 0], ["F", "2d", 0, 0, 0.5]], "relaxed_in": "r²SCAN", "starting_structure": "a calculated one from the Alexandria database"}, "values": {"filled_shells": {"Ta 5d": {"electrons_per_atom": 2.3, "centre_eV": -4.02, "lower_mark_eV": -6.4, "upper_mark_eV": -1.5}, "O 2p": {"electrons_per_atom": 4.9, "centre_eV": -2.56, "lower_mark_eV": -5.3, "upper_mark_eV": -0.6}, "F 2p": {"electrons_per_atom": 5.5, "centre_eV": -6.64, "lower_mark_eV": -8.7, "upper_mark_eV": -4.7}}, "shares_within_0.3_eV_of_the_valence_band_top_percent": {"O 2p": 97, "Ta 5d": 2, "the rest": 1}, "shares_within_0.3_eV_of_the_conduction_band_bottom_percent": {"Ta 5d": 95, "O 2p": 4}, "shares_of_the_highest_filled_state_percent": {"O 2p": 99, "the rest": 1}, "shares_of_the_lowest_empty_state_percent": {"Ta 5d": 99, "O 2p": 1}}, "ground_state": {"method": "r²SCAN", "program": "our DFT code", "energy_above_hull_meV_per_atom": 62, "magnetic_order": "none"}, "notes_on_the_results": {"notes": ["The remaining notes are on the crystal's structure and ground state.", "The crystal lies 62 meV per atom above another structure of this formula, one from the Materials Project in space group Cmmm too but with its atoms arranged differently."]}, "run_times": {"this_property": ["Our DFT code, r²SCAN single point with density of states (11 atoms, 175 k-points, 1,400-point k-mesh for the density of states): 14 s on 16 vCPUs (AMD EPYC)."]}}